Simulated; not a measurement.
{"title": "The residual resistivity of TaN (rock salt) with Al on sites of Ta, 12.0 for each 100 of all its sites, which is 24% of its Ta sites", "composition, at.%": {"Ta": 38.0, "N": 50.0, "Al": 12.0}, "the perfect crystal": "TaN (rock salt), Fm-3m (225)", "series": ["The residual resistivity of TaN (rock salt) with Al on sites of Ta", "The residual resistivity of TaN (rock salt) with defects, about 12 for each 100 of all the crystal's sites", "The residual resistivity of nitrides with Al on sites of the other element, about 12 for each 100 of all the crystal's sites"], "method": "The Kubo–Greenwood formula, summed by our own script on the levels and velocities of plane-wave PAW DFT in VASP 6.6.1, in r²SCAN, PBEsol and LDA, all on structures that PBEsol relaxed at 520 eV on 2×2×2 k-points. Each method has one self-consistent run on each cell, on 8 other inequivalent k-points, at 400 eV, with a Gaussian smearing of 0.1 eV and the PBE PAW datasets N, Al and Ta. The runs have no spin, and no moments were tried. A periodic cell conducts perfectly by itself, so each one's conductivity, as a mean over directions, was summed with an added scattering rate η of 0.1 to 0.5 eV (a Lorentzian's half width), and fitted to 1/(ρ + aη) + cη. The result is the cells' mean ρ, and the extrapolation is our own. The atoms are at rest, so it leaves out phonons, as well as grain boundaries, surfaces, spin–orbit coupling and localisation beyond the cell.", "structures found by": "Three supercells of different shapes each had 104 Ta and 104 N sites. In each, 25 random Ta atoms were replaced by Al. Each cell was shaken and relaxed on the learned potential PET-MAD, and PBEsol then relaxed its atoms and its cell. The disorder is frozen in, and wasn't annealed. We didn't calculate whether the crystal would hold so much, or would hold it in this form, so a real film may instead have other defects, clusters or a second phase.", "our tests": "We compared about 680 of our results with about 3 defects for each 100 sites, in PBEsol, with the dilute limit by another method and program, which they needn't match exactly. In hosts with ample carriers, about 530 defects with no spin gave a median of 0.99 times that limit, with four fifths between 0.78 and 1.22 times, and all between 0.3 and 2.5. Another 70 weak scatterers, whose limit is under 5 µΩ·cm, gave 0.8 to 2.3 times, and 34 that were run with spin 0.2 to 1.9. In semimetals and other hosts with few carriers, 46 gave 0.1 to 3.3 times. That leaves out the cases that we call unresolved and ten whose guests lay in another place, and no larger amount was compared. The functionals share these errors, so their spread is no bound on them.", "lab check": "This method narrowly passed its lab check on crystals. r²SCAN (or PBEsol, for three with moments) was off by a factor of 1.32 on average, where our limit for passing is 1.35, against the measured residual resistivities of 21 crystals with 2 to 26% of vacancies or solutes. It gave 0.6 to 1.3 times the measured value, but 3.5 times for one nitride whose perfect crystal is unstable. It put in the right order all ten pairs that differ only in amount, and whose measured values differ by over 20%. None had interstitials or exchanged atoms, and none was of NiAl, TiN, Ru, Mo, Rh or Ir.", "doubts": ["Some of these results are doubtful; see the notes after them."], "the methods' range, as % of their mean": 10, "the first cell": {"vectors, Å": [[10.763, 6.406, 0.024], [-6.558, 8.684, -6.502], [-4.325, 6.48, 10.746]], "atoms, Å": [["N", -2.07, 4.38, -0.13], ["N", -4.43, 10.7, -4.33], ["N", 4.33, 4.44, 1.98], ["N", 6.29, 6.44, 2.03], ["N", 8.65, 8.55, 2.25], ["N", -0.01, 4.39, 2.3], ["N", 1.88, 10.75, -2.15], ["N", 4.31, 13.06, -2.32], ["N", -4.31, 8.69, -2.13], ["N", 0.14, 6.43, 0.12], ["N", 2.25, 8.45, 0.02], ["N", 4.3, 10.48, 0.01], ["N", -4.39, 6.6, -0.13], ["N", 2.15, 6.42, 2.15], ["N", 4.29, 8.46, 2.1], ["N", 6.4, 10.76, 2.4], ["N", -1.99, 6.43, 2.27], ["N", -4.5, 13.08, -2.17], ["N", 4.24, 6.4, 4.15], ["N", 6.41, 8.8, 4.31], ["N", -2.13, 4.37, 4.31], ["N", -2.08, 10.66, -2.16], ["N", -0.09, 12.88, -2.1], ["N", 2.27, 15.06, -2.18], ["N", -6.53, 10.83, -2.23], ["N", -2.34, 8.63, -0.16], ["N", -0.07, 10.91, -0.13], ["N", 1.9, 12.89, 0.01], ["N", 4.36, 15.03, -0.22], ["N", -4.41, 10.83, -0.11], ["N", -0.02, 8.36, 2.24], ["N", 2.09, 10.93, 2.2], ["N", 4.3, 12.9, 2.2], ["N", -4.44, 8.66, 1.79], ["N", -0.01, 6.37, 4.3], ["N", 2.11, 8.28, 4.28], ["N", 4.48, 10.74, 4.29], ["N", -4.18, 6.38, 4.28], ["N", -4.4, 15.02, -0.18], ["N", 4.26, 8.65, 6.68], ["N", 6.46, 10.72, 6.47], ["N", -2.2, 6.48, 6.51], ["N", -2.26, 12.94, -0.08], ["N", -0.05, 14.85, -0.03], ["N", 1.97, 17.23, -0.03], ["N", -6.39, 12.93, -0.26], ["N", -2.13, 10.9, 2.17], ["N", -0.07, 12.87, 1.96], ["N", 1.95, 15.28, 2.19], ["N", -6.43, 10.89, 2.14], ["N", -2.13, 8.34, 4.32], ["N", 0.0, 10.89, 4.24], ["N", 2.07, 12.82, 4.29], ["N", 4.34, 15.01, 4.24], ["N", -4.37, 10.85, 4.28], ["N", -0.05, 8.57, 6.68], ["N", 2.08, 10.87, 6.45], ["N", 4.29, 12.89, 6.75], ["N", -4.47, 8.71, 6.23], ["N", -6.73, 15.32, 2.22], ["N", 2.05, 8.6, 8.65], ["N", 4.38, 10.77, 8.65], ["N", 6.4, 12.81, 8.66], ["N", -4.38, 12.91, 1.81], ["N", -2.36, 15.4, 2.09], ["N", -0.18, 17.42, 2.11], ["N", -8.89, 13.16, 2.22], ["N", -2.32, 12.82, 4.3], ["N", -0.04, 15.14, 4.47], ["N", 2.01, 17.36, 4.25], ["N", -6.78, 12.99, 4.21], ["N", -2.09, 10.9, 6.42], ["N", -0.05, 13.01, 6.54], ["N", 1.84, 15.18, 6.44], ["N", -6.42, 10.83, 6.37], ["N", -2.08, 8.5, 8.65], ["N", -0.04, 10.79, 8.64], ["N", 2.05, 12.92, 8.66], ["N", 4.33, 14.87, 8.64], ["N", -0.14, 4.35, -2.08], ["N", -6.6, 17.5, 4.13], ["N", 6.28, 4.48, -0.04], ["N", 8.36, 6.46, -0.12], ["N", -0.1, 2.13, -0.15], ["N", -4.4, 15.24, 4.32], ["N", -2.3, 17.28, 4.09], ["N", -0.1, 19.42, 4.31], ["N", -8.82, 15.12, 4.18], ["N", -4.5, 12.94, 6.31], ["N", -1.99, 15.15, 6.45], ["N", -0.08, 17.29, 6.48], ["N", -4.58, 6.5, -4.58], ["N", 2.29, 6.43, -2.03], ["N", 4.26, 8.53, -2.14], ["N", 6.29, 10.76, -2.04], ["N", -2.14, 6.56, -2.14], ["N", 2.3, 4.46, -0.03], ["N", 4.28, 6.47, -0.03], ["N", 6.27, 8.49, -0.01], ["N", -2.12, 8.67, -4.1], ["N", -0.11, 10.76, -4.12], ["N", 2.28, 12.91, -4.27], ["N", 4.25, 15.02, -4.17], ["N", -0.2, 8.74, -2.11], ["Al", 4.29, 4.41, -0.04], ["Al", 6.33, 6.46, -0.02], ["Al", 4.24, 12.94, -4.34], ["Al", 2.2, 6.45, 0.06], ["Al", 4.28, 8.47, -0.05], ["Al", 4.26, 6.45, 2.11], ["Al", -2.19, 8.67, -2.15], ["Al", -0.11, 10.8, -2.13], ["Al", 4.29, 15.09, -2.2], ["Al", 0.06, 6.41, 2.23], ["Al", 0.01, 4.33, 4.29], ["Al", 2.12, 6.35, 4.24], ["Al", 6.53, 10.8, 4.39], ["Al", -4.4, 8.62, -0.17], ["Al", -0.12, 12.89, -0.08], ["Al", -2.07, 6.38, 4.28], ["Al", -4.39, 12.99, -0.15], ["Al", -2.22, 6.47, 8.67], ["Al", -0.06, 8.63, 8.68], ["Al", 4.3, 12.88, 8.69], ["Al", -2.24, 17.36, 2.13], ["Al", -0.15, 19.46, 2.11], ["Al", -0.07, 15.08, 6.57], ["Al", -0.06, 12.95, 8.62], ["Al", -8.82, 13.05, 4.18], ["Ta", 6.51, 8.65, -2.19], ["Ta", 10.63, 6.45, 0.16], ["Ta", 2.1, 2.22, 0.05], ["Ta", 8.5, 8.64, 0.06], ["Ta", 0.07, 8.58, -4.24], ["Ta", 2.03, 10.79, -4.38], ["Ta", -2.29, 4.25, -2.24], ["Ta", 0.06, 6.52, -2.18], ["Ta", 2.01, 8.58, -2.14], ["Ta", 4.13, 10.86, -2.08], ["Ta", 0.09, 4.24, 0.08], ["Ta", 6.47, 10.76, 0.13], ["Ta", 0.0, 2.14, 2.06], ["Ta", 2.17, 4.18, 2.12], ["Ta", 6.5, 8.59, 2.17], ["Ta", -4.29, 8.56, -4.35], ["Ta", -2.24, 10.85, -4.37], ["Ta", -0.04, 12.94, -4.37], ["Ta", 2.02, 15.04, -4.39], ["Ta", -4.31, 6.48, -2.32], ["Ta", 2.15, 12.9, -2.11], ["Ta", -2.21, 6.5, 0.06], ["Ta", -0.05, 8.62, 0.03], ["Ta", 2.12, 10.7, 0.07], ["Ta", 4.18, 12.81, -0.06], ["Ta", -2.22, 4.3, 2.04], ["Ta", 2.11, 8.7, 2.17], ["Ta", 4.22, 10.71, 2.12], ["Ta", 4.25, 8.59, 4.4], ["Ta", -4.24, 10.92, -2.24], ["Ta", -2.29, 12.87, -2.3], ["Ta", -0.05, 15.17, -2.21], ["Ta", 1.96, 17.17, -2.12], ["Ta", -2.21, 10.74, 0.02], ["Ta", 2.12, 15.05, 0.01], ["Ta", -4.25, 6.51, 2.08], ["Ta", -2.22, 8.6, 2.1], ["Ta", -0.02, 10.62, 2.09], ["Ta", 2.1, 13.11, 2.12], ["Ta", 4.15, 15.12, 2.06], ["Ta", -0.01, 8.67, 4.39], ["Ta", 2.18, 10.6, 4.32], ["Ta", 4.28, 12.86, 4.44], ["Ta", -2.03, 4.3, 6.54], ["Ta", -0.02, 6.37, 6.57], ["Ta", 2.12, 8.61, 6.43], ["Ta", 4.2, 10.78, 6.42], ["Ta", -6.62, 10.8, 0.0], ["Ta", -2.2, 15.15, -0.07], ["Ta", -0.17, 17.11, -0.09], ["Ta", -4.25, 10.78, 2.08], ["Ta", -2.24, 13.12, 2.13], ["Ta", -0.19, 15.1, 2.14], ["Ta", 2.15, 17.38, 2.05], ["Ta", -4.27, 8.64, 4.06], ["Ta", -2.19, 10.6, 4.3], ["Ta", -0.15, 13.05, 4.2], ["Ta", 2.15, 15.03, 4.3], ["Ta", -4.37, 6.59, 6.43], ["Ta", -2.26, 8.67, 6.5], ["Ta", 0.0, 10.68, 6.39], ["Ta", 2.17, 13.05, 6.44], ["Ta", 4.12, 15.05, 6.47], ["Ta", 2.15, 10.73, 8.58], ["Ta", -6.57, 13.08, 2.01], ["Ta", -4.5, 15.06, 2.12], ["Ta", -6.57, 10.77, 4.27], ["Ta", -4.51, 13.05, 4.08], ["Ta", -2.24, 15.07, 4.26], ["Ta", -0.18, 17.21, 4.29], ["Ta", -4.24, 10.81, 6.49], ["Ta", -2.3, 13.04, 6.46], ["Ta", 2.13, 17.33, 6.48], ["Ta", -4.28, 8.67, 8.45], ["Ta", -2.28, 10.75, 8.57], ["Ta", -6.58, 15.18, 4.39], ["Ta", -4.43, 17.41, 4.36], ["Ta", -2.36, 19.47, 4.35], ["Ta", -6.69, 13.02, 6.41]]}, "notes_on_the_results": {"doubts": ["The perfect crystal should give zero, but gives 15 µΩ·cm in r²SCAN, 14 µΩ·cm in PBEsol and 13 µΩ·cm in LDA, as the fit can take low transitions between a crystal's own bands for scattering, and a distorted host may truly scatter. This value may be too high by about as much.", "Even with no defects, the shaken crystal's atoms ended 0.14 Å (rms) from the sites that another functional gave, so the host is unstable, or its structure depends on the functional. Its own distortion is in these values and in the perfect crystal's.", "In a test in PBEsol, a small cell of this perfect crystal distorted by itself, so part of the value may come from the host's own distortion. "]}, "run_times": ["relaxations with the learned potential PET-MAD, and not DFT, 4 runs (208 atoms): 48 to 127 s each on 4 vCPUs (AMD EPYC, Intel Xeon).", "PBEsol relaxation, in VASP, 7 runs (208 atoms): 1,314 to 4,159 s each on 32 vCPUs (AMD EPYC).", "r²SCAN single point with optical matrix elements, in VASP, 6 runs (208 atoms): 1,016 to 1,878 s each on 32 vCPUs (AMD EPYC, Intel Xeon).", "PBEsol single point with optical matrix elements, in VASP, 6 runs (208 atoms): 718 to 1,244 s each on 32 vCPUs (AMD EPYC, Intel Xeon).", "LDA single point with optical matrix elements, in VASP, 6 runs (208 atoms): 778 to 1,641 s each on 32 vCPUs (AMD EPYC, Intel Xeon)."]}